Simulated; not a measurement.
{"formula": "Sc3IrO6", "space_group": "R-3", "property": "effective masses", "method": {"name": "r²SCAN without spin–orbit coupling or phonons, as the bare bands' conductivity masses, averaged over each edge's carriers at 300 K", "program": "The DFT code and BoltzTraP2 26.3.1"}, "notes": ["A carrier's mass is the harmonic mean over directions.", "The distance to the next band is the least at one k-point, among the states within 0.1 eV of the edge.", "Spin–orbit coupling on its heavy atoms can change the masses markedly.", "Coordinates of k are in the reciprocal axes of the conventional cell.", "The remaining notes are on the crystal's structure and ground state.", "In our tests on compounds of Rh, Ir, Pd, Pt or Au with oxygen or a halogen, the gap in r²SCAN was typically 30 to 50% narrower than HSE06's, which may itself be too wide.", "With spin–orbit coupling a gap in r²SCAN is usually too narrow, so it needn't be nearer the real one than the gap without."], "caution": "Some of these results are doubtful; see the notes after them.", "values": {"electron_mass_mₑ": 3.8, "electron_masses_by_direction_mₑ": {"in the ab plane": 3.4, "along c": 5.1}, "electron_density_of_states_mass_mₑ": 8.6, "effective_density_of_conduction_states_at_300_K_per_cm3": 6.4e+20, "conduction_bottom_at": "zone-boundary point k = (0.5, 0.5, 0)", "distance_to_the_next_conduction_band_eV": 0.0, "hole_mass_mₑ": 3.8, "hole_masses_by_direction_mₑ": {"in the ab plane": 3.5, "along c": 4.8}, "hole_density_of_states_mass_mₑ": 8.3, "effective_density_of_valence_states_at_300_K_per_cm3": 6e+20, "valence_top_at": "zone-boundary point k = (0.5, 0.5, 0)", "distance_to_the_next_valence_band_eV": 0.0}, "structure": {"cell": {"a": 8.851, "c": 10.367}, "sites": [["Sc", "18f", 0.0425, 0.2665, 0.2057], ["Ir", "3a", 0, 0, 0], ["Ir", "3b", 0, 0, 0.5], ["O", "18f", 0.0212, 0.2148, 0.4011], ["O", "18f", 0.0275, 0.1861, 0.8694]], "relaxed_in": "r²SCAN", "starting_structure": "a calculated one from the Alexandria database"}, "ground_state": {"method": "r²SCAN", "program": "dft", "energy_above_hull_meV_per_atom": 74, "magnetic_order": "none"}, "notes_on_the_results": {"on_the_method": {"known_error": "We have no test on bands as narrow as its electrons' and holes', whose masses depend strongly on the functional, and whose real carriers often hop as small polarons."}}, "run_times": {"this_property": ["r²SCAN single point with band energies, 5 runs (20 atoms, 54 k-points): from 5 s (bands at 46 k-points) to 18 s (bands at 320 k-points) on 16 vCPUs (AMD EPYC), summing to 68 s.", "BoltzTraP2, band interpolation and Boltzmann transport (20 atoms, 9 bands, 459 irreducible k-points): 7 s on 4 vCPUs (Intel Xeon).", "Together these used 19 vCPU-minutes."]}}